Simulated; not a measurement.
{"formula": "HfZr2NiIr2Al3", "space_group": "Amm2", "property": "Mössbauer parameters", "of": {"nucleus": "193Ir"}, "method": {"name": "r²SCAN", "program": "dft", "known_error": "These runs use's own PAW data, which differ from the ground state's."}, "notes": ["Spin–orbit coupling is left out, which can move the gradients at and beside Hf and Ir. In our tests it moved some heavy elements' by next to nothing, and Bi's in Bi₂Se₃ by over half."], "values": {"sites": {"Ir": {"isomer_shift_mm_per_s": 1.93, "quadrupole_splitting_mm_per_s": 6.69, "Vzz_1e21_V_per_m2": 43.3, "asymmetry": 0.04, "Vzz_axis": "along a"}}}, "structure": {"cell": {"a": 3.451, "b": 12.263, "c": 7.109}, "sites": [["Hf", "2a", 0, 0, 0], ["Zr", "4d", 0, 0.2021, 0.3944], ["Ni", "2a", 0, 0, 0.5981], ["Ir", "4e", 0.5, 0.1654, 0.0959], ["Al", "2b", 0.5, 0, 0.3503], ["Al", "4e", 0.5, 0.1228, 0.7206]], "relaxed_in": "r²SCAN", "starting_structure": "a calculated one from the Open Quantum Materials Database"}, "ground_state": {"method": "r²SCAN", "program": "dft", "energy_above_hull_meV_per_atom": 18, "magnetic_order": "none"}, "notes_on_the_results": {"notes": ["The parameters are for atoms at rest. Velocities are for the γ ray of 73 keV. The splitting has the sign of eQVzz, for the ground level's tabulated quadrupole moment Q of +751 mb (Stone, IAEA, INDC(NDS)-0833, 2021).", "By Löwdin's projections in the DFT code, Ir's d orbitals hold 8.02 electrons, and dxy + dx²−y² − (dxz + dyz)/2 − dz² is +0.02, with z along the axis of Vzz. These counts move charge from anions to cations, so they compare only between sites with like neighbours, and to about 0.03 electron. A positive imbalance makes Vzz more positive, but uneven p orbitals, which aren't counted, often outweigh it.", "The isomer shift is against Ir metal, from the density at the nucleus by a straight line that is fitted to the measured shifts of 7 sites. So few sites make the known error itself unsure, and five of them are complex ions, which we calculated in salts of our own choice."]}, "run_times": {"this_property": ["r²SCAN single point with electric field gradients (9 atoms, 2,880 k-points): 1.9 min on 4 vCPUs (Intel Xeon).", "r²SCAN single point with electric field gradients on a coarser k-mesh as a check (9 atoms, 1,296 k-points): 98 s on 4 vCPUs (Intel Xeon).", "r²SCAN single point (9 atoms, 576 k-points): 63 s on 4 vCPUs (AMD EPYC).", "Together these used 19 vCPU-minutes."]}}